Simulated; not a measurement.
{"formula": "Co2Pd9Cu", "space_group": "P4/mmm", "property": "Bader charges", "method": {"name": "r²SCAN, with Bader's analysis of the density", "program": "our DFT code", "known_error": "In our tests on over 100 crystals, our DFT code's and VASP's mean charges of an element differed by 0.01 e in the median, and by about 0.3 e at most, in perchlorates, where our DFT code's match a calculation with all the electrons."}, "notes": ["Sites are numbered by element in the order of the structure's list, and are given only where an element's atoms differ by 0.05 e or more.", "A Bader charge is not an oxidation state: in a salt it's usually smaller, and in an alloy it also counts how the atoms share the space.", "Our own script averages the atoms' charges, and gives any maximum of the density on a bond between two like atoms of a non-metal or metalloid to those atoms.", "Electrons between the atoms, as in an electride, count as an atom's unless the density has a maximum there.", "The remaining notes are on the crystal's structure and ground state.", "r²SCAN puts the magnetic metals Cr, Fe and Co too low in energy beside many of their compounds, so one that has been made can seem unstable, most of all where that element is among its competing phases.", "r²SCAN can give a metal moments that are too large, or that the real one lacks, and can choose the wrong order."], "values": {"mean_charges_e": {"Co": 0.61, "Pd": -0.17, "Cu": 0.29}, "charges_of_unlike_sites_e": {"Pd1": -0.13, "Pd2": -0.2, "Pd3": -0.17, "Pd4": -0.16}, "mean_basin_volumes_Å3": {"Co": 10.9, "Pd": 15.3, "Cu": 11.3}}, "structure": {"cell": {"a": 3.83, "c": 11.629}, "sites": [["Co", "2g", 0, 0, 0.3297], ["Pd", "1c", 0.5, 0.5, 0], ["Pd", "2e", 0, 0.5, 0.5], ["Pd", "2h", 0.5, 0.5, 0.3343], ["Pd", "4i", 0, 0.5, 0.1675], ["Cu", "1a", 0, 0, 0]], "relaxed_in": "r²SCAN", "starting_structure": "a calculated one from the Alexandria database"}, "ground_state": {"method": "r²SCAN", "program": "our DFT code", "energy_above_hull_meV_per_atom": 26, "magnetic_order": "ferromagnetic"}, "run_times": {"this_property": ["Our DFT code, r²SCAN single point with Bader charges (12 atoms, 768 k-points, spin-polarised): 37 s on 16 vCPUs (AMD EPYC)."]}}